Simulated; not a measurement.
{"formula": "BaAlTaO5", "space_group": "C2/c", "property": "band gap", "method": {"name": "HSE06, without phonons or spin–orbit coupling, but for the values that name the coupling", "program": "dft"}, "notes": ["HSE06's band edges were sought on its k-mesh, at points where the ground state's bands lie at or near their edges, and where its own levels pointed to a narrower gap. So a place that symmetry doesn't fix is usually taken from those bands, and is only rough.", "The change that spin–orbit coupling makes to the gap is from HSE06 made self-consistent with it.", "Coordinates of k are in the reciprocal axes of the conventional cell."], "values": {"band_gap_eV": 5.26, "gap_type": "indirect", "valence_top_at": "near k = (0.48, 0.04, −0.12)", "conduction_bottom_at": "Γ", "least_direct_gap_eV": 5.3, "least_direct_gap_at": "near k = (0.41, 0.01, −0.01)", "band_gap_with_spin_orbit_eV": 5.2, "least_direct_gap_with_spin_orbit_eV": 5.25}, "structure": {"cell": {"a": 7.047, "b": 9.353, "c": 7.521, "beta": 114.51}, "sites": [["Ba", "4e", 0, 0.3323, 0.25], ["Al", "4e", 0, 0.6897, 0.25], ["Ta", "4a", 0, 0, 0], ["O", "4e", 0, 0.056, 0.25], ["O", "8f", 0.0854, 0.1986, 0.6051], ["O", "8f", 0.2043, 0.4282, 0.8985]], "relaxed_in": "r²SCAN", "starting_structure": "a calculated one from the Alexandria database"}, "ground_state": {"method": "r²SCAN", "program": "dft", "energy_above_hull_meV_per_atom": 39, "band_gap_eV": 4.19, "band_gap_with_spin_orbit_eV": 4.12, "magnetic_order": "none"}, "notes_on_the_results": {"on_the_method": {"known_error": "In our tests on 35 oxides of early transition metals to which it gave over 4 eV, HSE06's gap was always wider than the measured one, mostly an edge of absorption, by 1.0 eV on average."}}, "run_times": {"this_property": ["HSE06 single point with band energies, 2 runs (16 atoms): 16 s (3×3×3 k-mesh, bands at 3 k-points) and 20 s (24 k-points, bands at 6 k-points) on 16 vCPUs (AMD EPYC).", "HSE06+SOC single point with band energies (16 atoms, 3×3×3 k-mesh, bands at 3 k-points): 2.1 min on 16 vCPUs (AMD EPYC).", "Together these used 44 vCPU-minutes."]}}